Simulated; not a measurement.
{"material": "amorphous Nb₀.₇Mg₀.₃O₂.₀₅ on 4H-SiC", "family": "amorphous insulators on GaN and silicon carbide", "design": {"channel": "4H-SiC", "host": "Nb", "guest": "Mg", "share": 0.3, "nitrogen": 0}, "what": "one periodic stack of amorphous Nb₀.₇Mg₀.₃O₂.₀₅ and 4H-SiC(0001), with two interfaces", "formula": "Mg9Nb22C120H24O76Si120", "method": "Quenched from the melt with the learned potential PET-MAD, and partly relaxed in r²SCAN with the channel's inner planes held. The barriers use this stack's line-up, HSE06 edges for the channel, and dielectric-dependent PBE0 edges for the vibrating glass. The channel is two mirrored halves, whose backs are capped with hydrogen and face each other across a gap.", "check_against_measurements": {"summary": "Barriers for holes were compared with 18 photoemission values from three groups, mostly of simple oxides on GaN. A change of insulator within one group's values was 0.63 eV off, against 1.03 eV for predicting no change, but among the metal oxides alone it was hardly better than predicting no change. Barriers for electrons failed the same check (1.6 eV off, no better than no change), and oxynitrides, the interface's own dipole and the other properties are unchecked.", "properties": {"barrier for holes": {"bar": "missed, with an error in a change of 0.63 eV, where 0.5 was allowed and predicting no change gives 1.03", "least_change_taken_as_resolved": "0.65 eV"}}, "failed": {"barrier for electrons": "an error in a change of 1.63 eV, against a bar of 0.50 and 1.60 for predicting no change"}}, "known_limit": "Against 12 measured cases on GaN and SiC, ten of this method's conduction edges were within about 0.8 eV, as often high as low. MgO's was about 3 eV too low, and that of an oxide of Al and Ti 1.5 eV too high. So a change in the barrier for electrons between insulators was no better than predicting none.", "caveats": ["By our own rule, a cell is partly crystallised if its cations' strongest Bragg peak is over half a perfect crystal's. Glassy ones have 0.15 to 0.4 of it, and some lie between.", "The hybrid's gaps of these glasses can miss those of real films by about 2 eV either way. Silica's is 9.9 eV against a measured 8.9 (Afanas'ev and Stesmans, 2000), and MgO's barriers on GaN are 2.3 eV for holes and 0.1 for electrons, against a measured 1.2 and 2.8 (Supardan and colleagues, 2019)."], "quench_ps": 13.8, "partly_crystallised": false, "strongest_bragg_peak_of_the_cations": 0.329, "barriers_ev": {"electrons": -0.012, "holes": 2.42}, "r2scan_gap_at_one_k_point_ev": 1.244, "largest_force_left_ev_angstrom": 0.074, "structure_from_learned_potential": {"lattice_angstrom": [[9.228, 5.328, 0.0], [-9.228, 5.328, 0.0], [0.0, 0.0, 49.289]], "sites_fractional": [["Si", 0.0033, 0.5, 0.5552], ["Si", 0.167, 0.835, 0.5556], ["Si", 0.0024, 0.0038, 0.5553], ["Si", 0.1689, 0.3369, 0.5552], ["Si", 0.3365, 0.6665, 0.5549], ["Si", 0.3322, 0.1677, 0.5557], ["Si", 0.501, 0.5005, 0.5567], ["Si", 0.6708, 0.8359, 0.5571], ["Si", 0.497, 0.9965, 0.5576], ["Si", 0.6652, 0.3333, 0.5556], ["Si", 0.8398, 0.6673, 0.5571], ["Si", 0.8375, 0.1706, 0.5551], ["C", 0.169, 0.6686, 0.5434], ["C", 0.334, 0.0016, 0.5437], ["C", 0.1683, 0.1699, 0.5428], ["C", 0.3361, 0.5007, 0.5428], ["C", 0.502, 0.8342, 0.5433], ["C", 0.4992, 0.334, 0.5432], ["C", 0.6704, 0.6665, 0.5448], ["C", 0.8356, 0.0025, 0.5434], ["C", 0.6656, 0.1651, 0.5444], ["C", 0.8349, 0.4992, 0.5435], ["C", 0.001, 0.8354, 0.5433], ["C", 0.0033, 0.3356, 0.5422], ["Si", 0.1671, 0.6671, 0.5049], ["Si", 0.3336, 0.0002, 0.5051], ["Si", 0.167, 0.1673, 0.5047], ["Si", 0.3341, 0.5, 0.5047], ["Si", 0.5004, 0.8338, 0.5052], ["Si", 0.4996, 0.3336, 0.5049], ["Si", 0.6673, 0.6664, 0.5057], ["Si", 0.8335, 0.0003, 0.505], ["Si", 0.666, 0.1659, 0.5054], ["Si", 0.8333, 0.4999, 0.505], ["Si", 0.9998, 0.8336, 0.505], ["Si", 0.0006, 0.3337, 0.5044], ["C", 0.1667, 0.5, 0.4923], ["C", 0.3333, 0.8333, 0.4923], ["C", 0.1667, 1.0, 0.4923], ["C", 0.3333, 0.3333, 0.4923], ["C", 0.5, 0.6667, 0.4923], ["C", 0.5, 0.1667, 0.4923], ["C", 0.6667, 0.5, 0.4923], ["C", 0.8333, 0.8333, 0.4923], ["C", 0.6667, 1.0, 0.4923], ["C", 0.8333, 0.3333, 0.4923], ["C", 0.0, 0.6667, 0.4923], ["C", 0.0, 0.1667, 0.4923], ["Si", 0.1667, 0.5, 0.4538], ["Si", 0.3333, 0.8333, 0.4538], ["Si", 0.1667, 1.0, 0.4538], ["Si", 0.3333, 0.3333, 0.4538], ["Si", 0.5, 0.6667, 0.4538], ["Si", 0.5, 0.1667, 0.4538], ["Si", 0.6667, 0.5, 0.4538], ["Si", 0.8333, 0.8333, 0.4538], ["Si", 0.6667, 1.0, 0.4538], ["Si", 0.8333, 0.3333, 0.4538], ["Si", 0.0, 0.6667, 0.4538], ["Si", 0.0, 0.1667, 0.4538], ["C", 0.1667, 0.6667, 0.441], ["C", 0.3333, 0.0, 0.441], ["C", 0.1667, 0.1667, 0.441], ["C", 0.3333, 0.5, 0.441], ["C", 0.5, 0.8333, 0.441], ["C", 0.5, 0.3333, 0.441], ["C", 0.6667, 0.6667, 0.441], ["C", 0.8333, 0.0, 0.441], ["C", 0.6667, 0.1667, 0.441], ["C", 0.8333, 0.5, 0.441], ["C", 0.0, 0.8333, 0.441], ["C", 0.0, 0.3333, 0.441], ["Si", 0.1667, 0.6667, 0.4027], ["Si", 0.3333, 0.0, 0.4027], ["Si", 0.1667, 0.1667, 0.4027], ["Si", 0.3333, 0.5, 0.4027], ["Si", 0.5, 0.8333, 0.4027], ["Si", 0.5, 0.3333, 0.4027], ["Si", 0.6667, 0.6667, 0.4027], ["Si", 0.8333, 0.0, 0.4027], ["Si", 0.6667, 0.1667, 0.4027], ["Si", 0.8333, 0.5, 0.4027], ["Si", 0.0, 0.8333, 0.4027], ["Si", 0.0, 0.3333, 0.4027], ["C", 1.0, 0.5, 0.3901], ["C", 0.1667, 0.8333, 0.3901], ["C", 0.0, 0.0, 0.3901], ["C", 0.1667, 0.3333, 0.3901], ["C", 0.3333, 0.6667, 0.3901], ["C", 0.3333, 0.1667, 0.3901], ["C", 0.5, 0.5, 0.3901], ["C", 0.6667, 0.8333, 0.3901], ["C", 0.5, 1.0, 0.3901], ["C", 0.6667, 0.3333, 0.3901], ["C", 0.8333, 0.6667, 0.3901], ["C", 0.8333, 0.1667, 0.3901], ["Si", 1.0, 0.5, 0.3517], ["Si", 0.1667, 0.8333, 0.3517], ["Si", 0.0, 0.0, 0.3517], ["Si", 0.1667, 0.3333, 0.3517], ["Si", 0.3333, 0.6667, 0.3517], ["Si", 0.3333, 0.1667, 0.3517], ["Si", 0.5, 0.5, 0.3517], ["Si", 0.6667, 0.8333, 0.3517], ["Si", 0.5, 1.0, 0.3517], ["Si", 0.6667, 0.3333, 0.3517], ["Si", 0.8333, 0.6667, 0.3517], ["Si", 0.8333, 0.1667, 0.3517], ["C", 0.1667, 0.6667, 0.3389], ["C", 0.3333, 0.0, 0.3389], ["C", 0.1667, 0.1667, 0.3389], ["C", 0.3333, 0.5, 0.3389], ["C", 0.5, 0.8333, 0.3389], ["C", 0.5, 0.3333, 0.3389], ["C", 0.6667, 0.6667, 0.3389], ["C", 0.8333, 0.0, 0.3389], ["C", 0.6667, 0.1667, 0.3389], ["C", 0.8333, 0.5, 0.3389], ["C", 0.0, 0.8333, 0.3389], ["C", 0.0, 0.3333, 0.3389], ["H", 0.1667, 0.6667, 0.3172], ["H", 0.3333, 0.0, 0.3172], ["H", 0.1667, 0.1667, 0.3172], ["H", 0.3333, 0.5, 0.3172], ["H", 0.5, 0.8333, 0.3172], ["H", 0.5, 0.3333, 0.3172], ["H", 0.6667, 0.6667, 0.3172], ["H", 0.8333, 0.0, 0.3172], ["H", 0.6667, 0.1667, 0.3172], ["H", 0.8333, 0.5, 0.3172], ["H", 0.0, 0.8333, 0.3172], ["H", 0.0, 0.3333, 0.3172], ["Si", 0.0039, 0.5048, 0.9993], ["Si", 0.167, 0.8392, 0.9996], ["Si", 0.0021, 0.0032, 0.9991], ["Si", 0.1669, 0.3371, 0.999], ["Si", 0.3357, 0.6696, 0.0006], ["Si", 0.3355, 0.1684, 0.9994], ["Si", 0.5011, 0.5019, 0.001], ["Si", 0.6659, 0.8349, 0.9996], ["Si", 0.5006, 0.0035, 0.0004], ["Si", 0.67, 0.3366, 0.0005], ["Si", 0.8345, 0.6691, 0.9981], ["Si", 0.8384, 0.1698, 0.9989], ["C", 0.1692, 0.6718, 0.0124], ["C", 0.3343, 0.0028, 0.013], ["C", 0.169, 0.1703, 0.0119], ["C", 0.3337, 0.5013, 0.0129], ["C", 0.5014, 0.8369, 0.0127], ["C", 0.5014, 0.3351, 0.0126], ["C", 0.6676, 0.6691, 0.0125], ["C", 0.8343, 0.001, 0.0118], ["C", 0.6702, 0.1689, 0.0123], ["C", 0.836, 0.5027, 0.0122], ["C", 0.0001, 0.8366, 0.0124], ["C", 0.0016, 0.3368, 0.0126], ["Si", 0.1669, 0.6677, 0.0508], ["Si", 0.3331, 0.0003, 0.0511], ["Si", 0.1671, 0.1672, 0.0506], ["Si", 0.333, 0.4998, 0.0511], ["Si", 0.5002, 0.834, 0.0511], ["Si", 0.5, 0.3335, 0.0511], ["Si", 0.6673, 0.6673, 0.0508], ["Si", 0.8336, 0.9999, 0.0506], ["Si", 0.6678, 0.1672, 0.0508], ["Si", 0.8341, 0.5006, 0.0506], ["Si", 0.9998, 0.8339, 0.0506], ["Si", 0.0001, 0.3339, 0.0508], ["C", 0.1667, 0.5, 0.0637], ["C", 0.3333, 0.8333, 0.0637], ["C", 0.1667, 1.0, 0.0637], ["C", 0.3333, 0.3333, 0.0637], ["C", 0.5, 0.6667, 0.0637], ["C", 0.5, 0.1667, 0.0637], ["C", 0.6667, 0.5, 0.0637], ["C", 0.8333, 0.8333, 0.0637], ["C", 0.6667, 1.0, 0.0637], ["C", 0.8333, 0.3333, 0.0637], ["C", 0.0, 0.6667, 0.0637], ["C", 0.0, 0.1667, 0.0637], ["Si", 0.1667, 0.5, 0.1022], ["Si", 0.3333, 0.8333, 0.1022], ["Si", 0.1667, 1.0, 0.1022], ["Si", 0.3333, 0.3333, 0.1022], ["Si", 0.5, 0.6667, 0.1022], ["Si", 0.5, 0.1667, 0.1022], ["Si", 0.6667, 0.5, 0.1022], ["Si", 0.8333, 0.8333, 0.1022], ["Si", 0.6667, 1.0, 0.1022], ["Si", 0.8333, 0.3333, 0.1022], ["Si", 0.0, 0.6667, 0.1022], ["Si", 0.0, 0.1667, 0.1022], ["C", 0.1667, 0.6667, 0.115], ["C", 0.3333, 0.0, 0.115], ["C", 0.1667, 0.1667, 0.115], ["C", 0.3333, 0.5, 0.115], ["C", 0.5, 0.8333, 0.115], ["C", 0.5, 0.3333, 0.115], ["C", 0.6667, 0.6667, 0.115], ["C", 0.8333, 0.0, 0.115], ["C", 0.6667, 0.1667, 0.115], ["C", 0.8333, 0.5, 0.115], ["C", 0.0, 0.8333, 0.115], ["C", 0.0, 0.3333, 0.115], ["Si", 0.1667, 0.6667, 0.1533], ["Si", 0.3333, 0.0, 0.1533], ["Si", 0.1667, 0.1667, 0.1533], ["Si", 0.3333, 0.5, 0.1533], ["Si", 0.5, 0.8333, 0.1533], ["Si", 0.5, 0.3333, 0.1533], ["Si", 0.6667, 0.6667, 0.1533], ["Si", 0.8333, 0.0, 0.1533], ["Si", 0.6667, 0.1667, 0.1533], ["Si", 0.8333, 0.5, 0.1533], ["Si", 0.0, 0.8333, 0.1533], ["Si", 0.0, 0.3333, 0.1533], ["C", 1.0, 0.5, 0.1659], ["C", 0.1667, 0.8333, 0.1659], ["C", 0.0, 0.0, 0.1659], ["C", 0.1667, 0.3333, 0.1659], ["C", 0.3333, 0.6667, 0.1659], ["C", 0.3333, 0.1667, 0.1659], ["C", 0.5, 0.5, 0.1659], ["C", 0.6667, 0.8333, 0.1659], ["C", 0.5, 1.0, 0.1659], ["C", 0.6667, 0.3333, 0.1659], ["C", 0.8333, 0.6667, 0.1659], ["C", 0.8333, 0.1667, 0.1659], ["Si", 1.0, 0.5, 0.2043], ["Si", 0.1667, 0.8333, 0.2043], ["Si", 0.0, 0.0, 0.2043], ["Si", 0.1667, 0.3333, 0.2043], ["Si", 0.3333, 0.6667, 0.2043], ["Si", 0.3333, 0.1667, 0.2043], ["Si", 0.5, 0.5, 0.2043], ["Si", 0.6667, 0.8333, 0.2043], ["Si", 0.5, 1.0, 0.2043], ["Si", 0.6667, 0.3333, 0.2043], ["Si", 0.8333, 0.6667, 0.2043], ["Si", 0.8333, 0.1667, 0.2043], ["C", 0.1667, 0.6667, 0.2171], ["C", 0.3333, 0.0, 0.2171], ["C", 0.1667, 0.1667, 0.2171], ["C", 0.3333, 0.5, 0.2171], ["C", 0.5, 0.8333, 0.2171], ["C", 0.5, 0.3333, 0.2171], ["C", 0.6667, 0.6667, 0.2171], ["C", 0.8333, 0.0, 0.2171], ["C", 0.6667, 0.1667, 0.2171], ["C", 0.8333, 0.5, 0.2171], ["C", 0.0, 0.8333, 0.2171], ["C", 0.0, 0.3333, 0.2171], ["H", 0.1667, 0.6667, 0.2388], ["H", 0.3333, 0.0, 0.2388], ["H", 0.1667, 0.1667, 0.2388], ["H", 0.3333, 0.5, 0.2388], ["H", 0.5, 0.8333, 0.2388], ["H", 0.5, 0.3333, 0.2388], ["H", 0.6667, 0.6667, 0.2388], ["H", 0.8333, 0.0, 0.2388], ["H", 0.6667, 0.1667, 0.2388], ["H", 0.8333, 0.5, 0.2388], ["H", 0.0, 0.8333, 0.2388], ["H", 0.0, 0.3333, 0.2388], ["O", 0.7872, 0.4653, 0.7355], ["Nb", 0.113, 0.834, 0.6754], ["Nb", 0.3089, 0.3098, 0.7237], ["O", 0.9223, 0.5371, 0.8252], ["Nb", 0.5755, 0.7367, 0.7187], ["O", 0.6728, 0.8438, 0.5893], ["O", 0.295, 0.9747, 0.6821], ["O", 0.2583, 0.3688, 0.7619], ["O", 0.5134, 0.4576, 0.8115], ["Nb", 0.5227, 0.1754, 0.9442], ["O", 0.9654, 0.1665, 0.7421], ["O", 0.1372, 0.1482, 0.9218], ["O", 0.8722, 0.6675, 0.5898], ["O", 0.5048, 0.6673, 0.7522], ["O", 0.1294, 0.6831, 0.6898], ["Nb", 0.9961, 0.1881, 0.9375], ["O", 0.5055, 0.4034, 0.7432], ["Nb", 0.6451, 0.44, 0.7132], ["O", 0.015, 0.0215, 0.9654], ["O", 0.3392, 0.3429, 0.6304], ["O", 0.8598, 0.1999, 0.588], ["Nb", 0.9664, 0.0241, 0.7149], ["O", 0.635, 0.146, 0.9201], ["Nb", 0.3708, 0.3668, 0.8401], ["O", 0.6458, 0.276, 0.6892], ["O", 0.8301, 0.5494, 0.6867], ["O", 0.3372, 0.0608, 0.916], ["O", 0.2333, 0.3936, 0.7022], ["O", 0.9466, 0.5083, 0.6345], ["Mg", 0.966, 0.6551, 0.9401], ["O", 0.0569, 0.3663, 0.9201], ["Nb", 0.7276, 0.1293, 0.8864], ["O", 0.0214, 0.0242, 0.5885], ["O", 0.1714, 0.3451, 0.5891], ["O", 0.173, 0.0324, 0.6369], ["O", 0.9523, 0.3826, 0.6847], ["Mg", 0.7104, 0.4884, 0.8251], ["O", 0.16, 0.8546, 0.9665], ["O", 0.3059, 0.1694, 0.8509], ["O", 0.9692, 0.3057, 0.7959], ["O", 0.4493, 0.7504, 0.6956], ["Nb", 0.1801, 0.543, 0.9389], ["Mg", 0.3022, 0.7014, 0.667], ["O", 0.8557, 0.0971, 0.9102], ["Nb", 0.1503, 0.9905, 0.939], ["O", 0.1684, 0.4712, 0.6377], ["Nb", 0.4081, 0.1997, 0.8857], ["Nb", 0.673, 0.5208, 0.8977], ["O", 0.4994, 0.5075, 0.967], ["O", 0.1629, 0.8336, 0.589], ["O", 0.8584, 0.2689, 0.8604], ["O", 0.0276, 0.2074, 0.6336], ["Nb", 0.3354, 0.5179, 0.617], ["O", 0.345, 0.6555, 0.5884], ["Nb", 0.8075, 0.3931, 0.6662], ["Mg", 0.0876, 0.3184, 0.673], ["O", 0.174, 0.116, 0.7276], ["Nb", 0.0636, 0.3343, 0.7626], ["O", 0.0261, 0.8462, 0.9194], ["Mg", 0.4471, 0.1622, 0.6745], ["Mg", 0.4642, 0.4973, 0.7745], ["O", 0.2139, 0.7871, 0.638], ["Nb", 0.0175, 0.6914, 0.6169], ["O", 0.4862, 0.4876, 0.5906], ["O", 0.5606, 0.1936, 0.8731], ["O", 0.6479, 0.3349, 0.5886], ["O", 0.6564, 0.3235, 0.9671], ["O", 0.1579, 0.3441, 0.9659], ["O", 0.0002, 0.8722, 0.7003], ["O", 0.9626, 0.7674, 0.6439], ["O", 0.6612, 0.4412, 0.6411], ["O", 0.3659, 0.5883, 0.9215], ["O", 0.8284, 0.5276, 0.9115], ["Nb", 0.8717, 0.3501, 0.8251], ["O", 0.6893, 0.2941, 0.8159], ["O", 0.0652, 0.4799, 0.7448], ["O", 0.0127, 0.4995, 0.5885], ["O", 0.5304, 0.3325, 0.9165], ["O", 0.4759, 0.9773, 0.5907], ["O", 0.4375, 0.4011, 0.8772], ["O", 0.4303, 0.3024, 0.6964], ["O", 0.4649, 0.1614, 0.6347], ["Nb", 0.1495, 0.152, 0.6154], ["O", 0.1443, 0.663, 0.9215], ["O", 0.7949, 0.2459, 0.6374], ["O", 0.9822, 0.1162, 0.6847], ["O", 0.4425, 0.6834, 0.6372], ["O", 0.6445, 0.823, 0.9661], ["O", 0.7622, 0.9064, 0.7214], ["O", 0.6513, 0.6704, 0.9156], ["O", 0.6311, 0.9664, 0.8705], ["O", 0.6262, 0.606, 0.7037], ["O", 0.8346, 0.6674, 0.966], ["Mg", 0.9797, 0.5297, 0.7152], ["O", 0.3444, 0.6643, 0.9674], ["Nb", 0.5254, 0.3368, 0.617], ["Nb", 0.9579, 0.3331, 0.6163], ["Nb", 0.5283, 0.6571, 0.9438], ["O", 0.857, 0.1699, 0.9659], ["O", 0.5003, 0.0201, 0.9671], ["O", 0.2298, 0.3968, 0.8328], ["O", 0.3239, 0.1666, 0.5895], ["Mg", 0.5178, 0.8367, 0.608], ["Mg", 0.32, 0.981, 0.6146], ["O", 0.3428, 0.1604, 0.966], ["O", 0.7086, 0.5493, 0.8616], ["O", 0.0232, 0.523, 0.9662]]}, "structure_after_r2scan": {"lattice_angstrom": [[9.228, 5.328, 0.0], [-9.228, 5.328, 0.0], [0.0, 0.0, 49.289]], "sites_fractional": [["Si", 0.001, 0.4977, 0.5553], ["Si", 0.1644, 0.8319, 0.5555], ["Si", 0.0003, 0.0013, 0.5553], ["Si", 0.1665, 0.3341, 0.5553], ["Si", 0.3348, 0.6639, 0.5549], ["Si", 0.3304, 0.165, 0.5556], ["Si", 0.4995, 0.498, 0.5566], ["Si", 0.6695, 0.8338, 0.5572], ["Si", 0.4952, 0.9934, 0.5576], ["Si", 0.6634, 0.3307, 0.5556], ["Si", 0.8371, 0.6651, 0.5567], ["Si", 0.8355, 0.1684, 0.5553], ["C", 0.1672, 0.666, 0.5434], ["C", 0.3322, 0.999, 0.5438], ["C", 0.1666, 0.1676, 0.5429], ["C", 0.3341, 0.498, 0.5429], ["C", 0.5006, 0.8318, 0.5434], ["C", 0.4978, 0.3317, 0.5433], ["C", 0.6684, 0.6646, 0.5447], ["C", 0.8342, 0.0008, 0.5434], ["C", 0.664, 0.163, 0.5445], ["C", 0.8329, 0.497, 0.5436], ["C", 0.9992, 0.8334, 0.5432], ["C", 0.0013, 0.3336, 0.5424], ["Si", 0.1669, 0.6666, 0.5049], ["Si", 0.3333, 0.9998, 0.5051], ["Si", 0.1667, 0.167, 0.5047], ["Si", 0.3337, 0.4995, 0.5047], ["Si", 0.5002, 0.8333, 0.5052], ["Si", 0.4994, 0.3332, 0.5049], ["Si", 0.6669, 0.6661, 0.5056], ["Si", 0.8333, 0.0, 0.5051], ["Si", 0.6657, 0.1654, 0.5054], ["Si", 0.833, 0.4993, 0.5051], ["Si", 0.9995, 0.8333, 0.5049], ["Si", 0.0004, 0.3334, 0.5045], ["C", 0.1667, 0.5, 0.4923], ["C", 0.3333, 0.8333, 0.4923], ["C", 0.1667, 1.0, 0.4923], ["C", 0.3333, 0.3333, 0.4923], ["C", 0.5, 0.6667, 0.4923], ["C", 0.5, 0.1667, 0.4923], ["C", 0.6667, 0.5, 0.4923], ["C", 0.8333, 0.8333, 0.4923], ["C", 0.6667, 1.0, 0.4923], ["C", 0.8333, 0.3333, 0.4923], ["C", 0.0, 0.6667, 0.4923], ["C", 0.0, 0.1667, 0.4923], ["Si", 0.1667, 0.5, 0.4538], ["Si", 0.3333, 0.8333, 0.4538], ["Si", 0.1667, 1.0, 0.4538], ["Si", 0.3333, 0.3333, 0.4538], ["Si", 0.5, 0.6667, 0.4538], ["Si", 0.5, 0.1667, 0.4538], ["Si", 0.6667, 0.5, 0.4538], ["Si", 0.8333, 0.8333, 0.4538], ["Si", 0.6667, 1.0, 0.4538], ["Si", 0.8333, 0.3333, 0.4538], ["Si", 0.0, 0.6667, 0.4538], ["Si", 0.0, 0.1667, 0.4538], ["C", 0.1667, 0.6667, 0.441], ["C", 0.3333, 0.0, 0.441], ["C", 0.1667, 0.1667, 0.441], ["C", 0.3333, 0.5, 0.441], ["C", 0.5, 0.8333, 0.441], ["C", 0.5, 0.3333, 0.441], ["C", 0.6667, 0.6667, 0.441], ["C", 0.8333, 0.0, 0.441], ["C", 0.6667, 0.1667, 0.441], ["C", 0.8333, 0.5, 0.441], ["C", 0.0, 0.8333, 0.441], ["C", 0.0, 0.3333, 0.441], ["Si", 0.1667, 0.6667, 0.4027], ["Si", 0.3333, 0.0, 0.4027], ["Si", 0.1667, 0.1667, 0.4027], ["Si", 0.3333, 0.5, 0.4027], ["Si", 0.5, 0.8333, 0.4027], ["Si", 0.5, 0.3333, 0.4027], ["Si", 0.6667, 0.6667, 0.4027], ["Si", 0.8333, 0.0, 0.4027], ["Si", 0.6667, 0.1667, 0.4027], ["Si", 0.8333, 0.5, 0.4027], ["Si", 0.0, 0.8333, 0.4027], ["Si", 0.0, 0.3333, 0.4027], ["C", 1.0, 0.5, 0.3901], ["C", 0.1667, 0.8333, 0.3901], ["C", 0.0, 0.0, 0.3901], ["C", 0.1667, 0.3333, 0.3901], ["C", 0.3333, 0.6667, 0.3901], ["C", 0.3333, 0.1667, 0.3901], ["C", 0.5, 0.5, 0.3901], ["C", 0.6667, 0.8333, 0.3901], ["C", 0.5, 1.0, 0.3901], ["C", 0.6667, 0.3333, 0.3901], ["C", 0.8333, 0.6667, 0.3901], ["C", 0.8333, 0.1667, 0.3901], ["Si", 1.0, 0.5, 0.3517], ["Si", 0.1667, 0.8333, 0.3517], ["Si", 0.0, 0.0, 0.3517], ["Si", 0.1667, 0.3333, 0.3517], ["Si", 0.3333, 0.6667, 0.3517], ["Si", 0.3333, 0.1667, 0.3517], ["Si", 0.5, 0.5, 0.3517], ["Si", 0.6667, 0.8333, 0.3517], ["Si", 0.5, 1.0, 0.3517], ["Si", 0.6667, 0.3333, 0.3517], ["Si", 0.8333, 0.6667, 0.3517], ["Si", 0.8333, 0.1667, 0.3517], ["C", 0.1667, 0.6667, 0.3389], ["C", 0.3333, 0.0, 0.3389], ["C", 0.1667, 0.1667, 0.3389], ["C", 0.3333, 0.5, 0.3389], ["C", 0.5, 0.8333, 0.3389], ["C", 0.5, 0.3333, 0.3389], ["C", 0.6667, 0.6667, 0.3389], ["C", 0.8333, 0.0, 0.3389], ["C", 0.6667, 0.1667, 0.3389], ["C", 0.8333, 0.5, 0.3389], ["C", 0.0, 0.8333, 0.3389], ["C", 0.0, 0.3333, 0.3389], ["H", 0.1667, 0.6667, 0.3172], ["H", 0.3333, 0.0, 0.3172], ["H", 0.1667, 0.1667, 0.3172], ["H", 0.3333, 0.5, 0.3172], ["H", 0.5, 0.8333, 0.3172], ["H", 0.5, 0.3333, 0.3172], ["H", 0.6667, 0.6667, 0.3172], ["H", 0.8333, 0.0, 0.3172], ["H", 0.6667, 0.1667, 0.3172], ["H", 0.8333, 0.5, 0.3172], ["H", 0.0, 0.8333, 0.3172], ["H", 0.0, 0.3333, 0.3172], ["Si", 0.0014, 0.5021, 0.9997], ["Si", 0.1652, 0.8367, 0.0002], ["Si", 0.9998, 0.0005, 0.9997], ["Si", 0.1648, 0.3346, 0.9992], ["Si", 0.333, 0.6671, 0.0006], ["Si", 0.3335, 0.166, 0.9998], ["Si", 0.4994, 0.5001, 0.0012], ["Si", 0.6633, 0.8317, 0.9997], ["Si", 0.4984, 0.0007, 0.0009], ["Si", 0.6676, 0.334, 0.0007], ["Si", 0.8326, 0.6665, 0.9985], ["Si", 0.8362, 0.1671, 0.9995], ["C", 0.1673, 0.6696, 0.0124], ["C", 0.3327, 0.0007, 0.0133], ["C", 0.1672, 0.1682, 0.012], ["C", 0.332, 0.4994, 0.0129], ["C", 0.4992, 0.8343, 0.0127], ["C", 0.4997, 0.3334, 0.0126], ["C", 0.6661, 0.667, 0.0126], ["C", 0.8319, 0.9983, 0.0119], ["C", 0.6685, 0.1668, 0.0124], ["C", 0.8339, 0.5002, 0.0123], ["C", 0.9983, 0.8343, 0.0127], ["C", 0.9998, 0.3347, 0.0127], ["Si", 0.1667, 0.6673, 0.0509], ["Si", 0.3328, 0.9999, 0.0512], ["Si", 0.1669, 0.1669, 0.0506], ["Si", 0.3326, 0.4995, 0.0511], ["Si", 0.4997, 0.8334, 0.0511], ["Si", 0.4997, 0.3332, 0.0511], ["Si", 0.6669, 0.667, 0.0508], ["Si", 0.8329, 0.9992, 0.0507], ["Si", 0.6675, 0.1668, 0.0509], ["Si", 0.8335, 0.4999, 0.0507], ["Si", 0.9994, 0.8335, 0.0508], ["Si", 0.9998, 0.3335, 0.0508], ["C", 0.1667, 0.5, 0.0637], ["C", 0.3333, 0.8333, 0.0637], ["C", 0.1667, 1.0, 0.0637], ["C", 0.3333, 0.3333, 0.0637], ["C", 0.5, 0.6667, 0.0637], ["C", 0.5, 0.1667, 0.0637], ["C", 0.6667, 0.5, 0.0637], ["C", 0.8333, 0.8333, 0.0637], ["C", 0.6667, 1.0, 0.0637], ["C", 0.8333, 0.3333, 0.0637], ["C", 0.0, 0.6667, 0.0637], ["C", 0.0, 0.1667, 0.0637], ["Si", 0.1667, 0.5, 0.1022], ["Si", 0.3333, 0.8333, 0.1022], ["Si", 0.1667, 1.0, 0.1022], ["Si", 0.3333, 0.3333, 0.1022], ["Si", 0.5, 0.6667, 0.1022], ["Si", 0.5, 0.1667, 0.1022], ["Si", 0.6667, 0.5, 0.1022], ["Si", 0.8333, 0.8333, 0.1022], ["Si", 0.6667, 1.0, 0.1022], ["Si", 0.8333, 0.3333, 0.1022], ["Si", 0.0, 0.6667, 0.1022], ["Si", 0.0, 0.1667, 0.1022], ["C", 0.1667, 0.6667, 0.115], ["C", 0.3333, 0.0, 0.115], ["C", 0.1667, 0.1667, 0.115], ["C", 0.3333, 0.5, 0.115], ["C", 0.5, 0.8333, 0.115], ["C", 0.5, 0.3333, 0.115], ["C", 0.6667, 0.6667, 0.115], ["C", 0.8333, 0.0, 0.115], ["C", 0.6667, 0.1667, 0.115], ["C", 0.8333, 0.5, 0.115], ["C", 0.0, 0.8333, 0.115], ["C", 0.0, 0.3333, 0.115], ["Si", 0.1667, 0.6667, 0.1533], ["Si", 0.3333, 0.0, 0.1533], ["Si", 0.1667, 0.1667, 0.1533], ["Si", 0.3333, 0.5, 0.1533], ["Si", 0.5, 0.8333, 0.1533], ["Si", 0.5, 0.3333, 0.1533], ["Si", 0.6667, 0.6667, 0.1533], ["Si", 0.8333, 0.0, 0.1533], ["Si", 0.6667, 0.1667, 0.1533], ["Si", 0.8333, 0.5, 0.1533], ["Si", 0.0, 0.8333, 0.1533], ["Si", 0.0, 0.3333, 0.1533], ["C", 1.0, 0.5, 0.1659], ["C", 0.1667, 0.8333, 0.1659], ["C", 0.0, 0.0, 0.1659], ["C", 0.1667, 0.3333, 0.1659], ["C", 0.3333, 0.6667, 0.1659], ["C", 0.3333, 0.1667, 0.1659], ["C", 0.5, 0.5, 0.1659], ["C", 0.6667, 0.8333, 0.1659], ["C", 0.5, 1.0, 0.1659], ["C", 0.6667, 0.3333, 0.1659], ["C", 0.8333, 0.6667, 0.1659], ["C", 0.8333, 0.1667, 0.1659], ["Si", 1.0, 0.5, 0.2043], ["Si", 0.1667, 0.8333, 0.2043], ["Si", 0.0, 0.0, 0.2043], ["Si", 0.1667, 0.3333, 0.2043], ["Si", 0.3333, 0.6667, 0.2043], ["Si", 0.3333, 0.1667, 0.2043], ["Si", 0.5, 0.5, 0.2043], ["Si", 0.6667, 0.8333, 0.2043], ["Si", 0.5, 1.0, 0.2043], ["Si", 0.6667, 0.3333, 0.2043], ["Si", 0.8333, 0.6667, 0.2043], ["Si", 0.8333, 0.1667, 0.2043], ["C", 0.1667, 0.6667, 0.2171], ["C", 0.3333, 0.0, 0.2171], ["C", 0.1667, 0.1667, 0.2171], ["C", 0.3333, 0.5, 0.2171], ["C", 0.5, 0.8333, 0.2171], ["C", 0.5, 0.3333, 0.2171], ["C", 0.6667, 0.6667, 0.2171], ["C", 0.8333, 0.0, 0.2171], ["C", 0.6667, 0.1667, 0.2171], ["C", 0.8333, 0.5, 0.2171], ["C", 0.0, 0.8333, 0.2171], ["C", 0.0, 0.3333, 0.2171], ["H", 0.1667, 0.6667, 0.2388], ["H", 0.3333, 0.0, 0.2388], ["H", 0.1667, 0.1667, 0.2388], ["H", 0.3333, 0.5, 0.2388], ["H", 0.5, 0.8333, 0.2388], ["H", 0.5, 0.3333, 0.2388], ["H", 0.6667, 0.6667, 0.2388], ["H", 0.8333, 0.0, 0.2388], ["H", 0.6667, 0.1667, 0.2388], ["H", 0.8333, 0.5, 0.2388], ["H", 0.0, 0.8333, 0.2388], ["H", 0.0, 0.3333, 0.2388], ["O", 0.7517, 0.4073, 0.7366], ["Nb", 0.097, 0.8085, 0.6749], ["Nb", 0.279, 0.2614, 0.7251], ["O", 0.8924, 0.4885, 0.8263], ["Nb", 0.5406, 0.6892, 0.7178], ["O", 0.6725, 0.8397, 0.5894], ["O", 0.2795, 0.9458, 0.6823], ["O", 0.2258, 0.3232, 0.7624], ["O", 0.4873, 0.42, 0.8115], ["Nb", 0.5167, 0.1687, 0.9449], ["O", 0.9318, 0.1273, 0.7413], ["O", 0.1353, 0.1413, 0.9227], ["O", 0.8654, 0.6621, 0.5897], ["O", 0.4701, 0.6215, 0.7512], ["O", 0.1059, 0.6537, 0.6889], ["Nb", 0.9926, 0.1789, 0.9388], ["O", 0.4757, 0.3595, 0.7444], ["Nb", 0.6147, 0.3922, 0.714], ["O", 0.0106, 0.0159, 0.966], ["O", 0.3361, 0.3356, 0.6303], ["O", 0.8573, 0.1953, 0.5883], ["Nb", 0.9311, 0.9819, 0.7147], ["O", 0.6307, 0.1381, 0.9208], ["Nb", 0.3424, 0.33, 0.8398], ["O", 0.6289, 0.2487, 0.6867], ["O", 0.8086, 0.5221, 0.6896], ["O", 0.3275, 0.0415, 0.9173], ["O", 0.2051, 0.3436, 0.7029], ["O", 0.9372, 0.4956, 0.635], ["Mg", 0.9518, 0.6404, 0.9396], ["O", 0.0427, 0.3537, 0.9209], ["Nb", 0.7119, 0.0941, 0.8892], ["O", 0.017, 0.0194, 0.5886], ["O", 0.1666, 0.34, 0.5894], ["O", 0.1682, 0.0242, 0.6369], ["O", 0.9342, 0.3598, 0.6853], ["Mg", 0.6825, 0.4485, 0.8259], ["O", 0.159, 0.8522, 0.9671], ["O", 0.281, 0.1362, 0.8516], ["O", 0.9358, 0.262, 0.7948], ["O", 0.4143, 0.703, 0.6948], ["Nb", 0.1711, 0.5335, 0.9389], ["Mg", 0.2741, 0.6634, 0.6648], ["O", 0.8479, 0.0745, 0.9121], ["Nb", 0.1428, 0.9787, 0.9396], ["O", 0.1671, 0.4703, 0.6375], ["Nb", 0.3893, 0.172, 0.8858], ["Nb", 0.6543, 0.5017, 0.8972], ["O", 0.495, 0.5038, 0.9672], ["O", 0.1569, 0.8272, 0.5889], ["O", 0.8269, 0.2159, 0.8594], ["O", 0.0282, 0.2025, 0.6348], ["Nb", 0.3334, 0.5113, 0.6164], ["O", 0.3426, 0.6515, 0.5884], ["Nb", 0.7954, 0.3803, 0.666], ["Mg", 0.0539, 0.2764, 0.6749], ["O", 0.1378, 0.0709, 0.7293], ["Nb", 0.0321, 0.2938, 0.762], ["O", 0.014, 0.8356, 0.9204], ["Mg", 0.4305, 0.131, 0.673], ["Mg", 0.4326, 0.4557, 0.7748], ["O", 0.2014, 0.7706, 0.6373], ["Nb", 0.0096, 0.679, 0.6157], ["O", 0.4836, 0.4821, 0.5906], ["O", 0.5374, 0.1612, 0.8732], ["O", 0.6459, 0.3297, 0.5888], ["O", 0.6515, 0.3177, 0.9672], ["O", 0.1544, 0.3386, 0.966], ["O", 0.9805, 0.8422, 0.6997], ["O", 0.9508, 0.7497, 0.6433], ["O", 0.6518, 0.4294, 0.6417], ["O", 0.3541, 0.5759, 0.9217], ["O", 0.8107, 0.5134, 0.9117], ["Nb", 0.8371, 0.3009, 0.8248], ["O", 0.6548, 0.2496, 0.8164], ["O", 0.0395, 0.4449, 0.745], ["O", 0.0088, 0.4972, 0.589], ["O", 0.5152, 0.3128, 0.9157], ["O", 0.4724, 0.9711, 0.5907], ["O", 0.4193, 0.3747, 0.8759], ["O", 0.4048, 0.2487, 0.6992], ["O", 0.4583, 0.1492, 0.6337], ["Nb", 0.1461, 0.145, 0.6154], ["O", 0.1327, 0.6528, 0.9216], ["O", 0.7948, 0.2333, 0.6379], ["O", 0.9393, 0.0733, 0.6847], ["O", 0.4418, 0.6745, 0.6367], ["O", 0.64, 0.8159, 0.9662], ["O", 0.7301, 0.8564, 0.7216], ["O", 0.636, 0.6509, 0.9159], ["O", 0.6003, 0.9211, 0.8783], ["O", 0.5888, 0.5553, 0.7041], ["O", 0.8322, 0.6625, 0.9665], ["Mg", 0.9554, 0.4997, 0.7159], ["O", 0.3384, 0.6592, 0.9673], ["Nb", 0.5192, 0.3266, 0.6166], ["Nb", 0.9558, 0.3272, 0.6166], ["Nb", 0.5185, 0.651, 0.9441], ["O", 0.8544, 0.1654, 0.9665], ["O", 0.4963, 0.0148, 0.9676], ["O", 0.1987, 0.3563, 0.8323], ["O", 0.3203, 0.1619, 0.5895], ["Mg", 0.5168, 0.8311, 0.6078], ["Mg", 0.3127, 0.9705, 0.6137], ["O", 0.3414, 0.1574, 0.9663], ["O", 0.6933, 0.5284, 0.8612], ["O", 0.0179, 0.5168, 0.9666]]}, "definitions": "The barrier for holes is the channel's valence edge less the insulator's, and that for electrons is the insulator's conduction edge less the channel's. By our own rule, the glass's valence edge passes over one filled level for every 20 anions, which in oxides usually puts it 0.2 to 0.7 eV under the highest, and with nitrogen can put it further. Its conduction edge passes over up to as many empty levels that are spread over fewer than ten atoms.", "run_times": ["r²SCAN and HSE06 on the channel's crystal (8 atoms): 8 s on 16 vCPUs (Intel Xeon).", "melt, quench and vibrations of the glass with PET-MAD, 6 runs (104 atoms): 2,151 to 2,569 s each on 4 vCPUs (AMD EPYC).", "r²SCAN relaxation of the glass in the DFT code, 6 runs (104 atoms): 253 to 961 s each on 16 vCPUs (AMD EPYC, Intel Xeon).", "levels of the glass in the DFT code, once with HSE06 and twice with dielectric-dependent PBE0, 6 runs (104 atoms): 271 to 392 s each on 16 vCPUs (AMD EPYC).", "melt and quench of the insulator on the channel with PET-MAD, 10 runs (275 atoms): 616 to 1,737 s each on 16 vCPUs (AMD EPYC, Intel Xeon).", "r²SCAN relaxation of the stack in the DFT code, 10 runs (371 atoms): 213 to 599 s each on 16 vCPUs (AMD EPYC, Intel Xeon)."]}